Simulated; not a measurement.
{"formula": "C13H13AgN2O2S", "space_group": "P-1", "property": "orbital make-up of the electronic states", "method": {"name": "r²SCAN+rVV10, with Löwdin's projections of the states", "program": "our DFT code", "known_error": "In our tests on 61 crystals, our DFT code and VASP agreed within 0.05 eV on a centre and 1 point on a share nine times in ten, but another choice of orbitals often changes a share by 10 to 60% of itself, and typically moves a centre by 0.1 eV, or by 0.3 for an early metal's d and 0.7 for a metal's p."}, "notes": ["Our DFT code projects the states on free atoms' orbitals, made orthogonal by Löwdin's method, and our own script averages over energy, so counts and shares are approximate.", "A shell's centre is the mean energy of the middle 80% of its filled states, over all its element's atoms, and its marks are the means around their 10% and 90% points. Its count includes its share of the bonds, so a formally empty shell has one too.", "Energies are from the valence-band top, and states are counted down to −12 eV. A shell may have gaps between its marks, so its centre is a mean and needn't be a level. Weight in a distant band can pull a mark far out, and the centre too.", "The shares of the highest filled and the lowest empty state are means over any states that are degenerate with them. Those within 0.3 eV can differ, since a flatter band nearby can outweigh that state.", "The rest of the states lies in shells that aren't named, such as most elements' outer s, or in no orbital, as between the atoms. Most metals' empty p shells aren't projected on, so their neighbours' counts and shares take in part of that weight.", "The remaining notes are on the crystal's structure and ground state.", "r²SCAN+rVV10 puts Cu's and Ag's filled d levels too high, so such a compound's gap is typically 0.6 to 1.1 eV too narrow, and can close."], "caution": "Some of these results are doubtful; see the notes after them.", "values": {"filled_shells": {"Ag 4d": {"electrons_per_atom": 9.8, "centre_eV": -2.8, "lower_mark_eV": -4.3, "upper_mark_eV": -1.4}, "C 2p": {"electrons_per_atom": 2.9, "centre_eV": -5.32, "lower_mark_eV": -9.8, "upper_mark_eV": -1.8}, "O 2p": {"electrons_per_atom": 4.8, "centre_eV": -3.9, "lower_mark_eV": -7.4, "upper_mark_eV": -2.0}, "N 2p": {"electrons_per_atom": 3.7, "centre_eV": -4.62, "lower_mark_eV": -9.6, "upper_mark_eV": -1.0}, "H 1s": {"electrons_per_atom": 0.7, "centre_eV": -5.94, "lower_mark_eV": -10.3, "upper_mark_eV": -3.5}, "S 3p": {"electrons_per_atom": 1.5, "centre_eV": -7.62, "lower_mark_eV": -10.6, "upper_mark_eV": -4.4}}, "shares_within_0.3_eV_of_the_valence_band_top_percent": {"Ag 4d": 47, "N 2p": 25, "C 2p": 10, "O 2p": 2, "H 1s": 1, "the rest": 15}, "shares_within_0.3_eV_of_the_conduction_band_bottom_percent": {"C 2p": 59, "N 2p": 20, "Ag 4d": 1, "O 2p": 1, "H 1s": 1, "the rest": 18}, "shares_of_the_highest_filled_state_percent": {"Ag 4d": 48, "N 2p": 24, "C 2p": 11, "O 2p": 1, "H 1s": 1, "the rest": 14}, "shares_of_the_lowest_empty_state_percent": {"C 2p": 60, "N 2p": 19, "O 2p": 1, "Ag 4d": 1, "H 1s": 1, "the rest": 19}}, "structure": {"cell": {"a": 5.971, "b": 8.079, "c": 13.579, "alpha": 92.78, "beta": 94.7, "gamma": 102.02}, "sites": [["Ag", "1a", 0, 0, 0], ["Ag", "1d", 0.5, 0, 0], ["C", "2i", -0.004, 0.0983, 0.3647], ["C", "2i", 0.0122, 0.8152, 0.5454], ["C", "2i", 0.1728, 0.3722, 0.6049], ["C", "2i", 0.1876, 0.2769, 0.5092], ["C", "2i", 0.1937, 0.4656, 0.2361], ["C", "2i", 0.2092, 0.1015, 0.3292], ["C", "2i", 0.2757, 0.4638, 0.9039], ["C", "2i", 0.2953, 0.6244, 0.9478], ["C", "2i", 0.3988, 0.2763, 0.4723], ["C", "2i", 0.3668, 0.2729, 0.1248], ["C", "2i", 0.3741, 0.433, 0.172], ["C", "2i", 0.4108, 0.189, 0.3828], ["C", "2i", 0.4434, 0.4354, 0.8444], ["O", "2i", 0.0287, 0.8593, 0.1949], ["O", "2i", 0.4522, 0.9636, 0.2144], ["N", "2i", 0.1838, 0.1342, 0.1318], ["N", "2i", 0.4699, 0.7521, 0.9341], ["H", "2i", 0.0674, 0.4668, 0.5937], ["H", "2i", 0.0338, 0.3716, 0.2195], ["H", "2i", 0.1597, 0.9721, 0.6777], ["H", "2i", 0.1763, 0.8217, 0.5153], ["H", "2i", 0.1342, 0.3614, 0.9157], ["H", "2i", 0.1616, 0.5923, 0.2268], ["H", "2i", 0.0933, 0.2874, 0.6586], ["H", "2i", 0.1719, 0.6543, 0.9965], ["H", "2i", 0.25, 0.4592, 0.3144], ["H", "2i", 0.3423, 0.4383, 0.6378], ["H", "2i", 0.4352, 0.3088, 0.8114], ["H", "2i", 0.4258, 0.8101, 0.6464], ["H", "2i", 0.5555, 0.3462, 0.5141], ["S", "2i", 0.2242, 0.0009, 0.2125]], "relaxed_in": "r²SCAN+rVV10", "starting_structure": "a measured one from the Crystallography Open Database"}, "ground_state": {"method": "r²SCAN+rVV10", "program": "our DFT code", "energy_above_hull_meV_per_atom": 230, "magnetic_order": "none"}, "notes_on_the_results": {"notes": ["What a shell has below the lowest energy that is counted, as in the 2s bands of N, O and F, is left out, so its count can be short. That limit may run through a band here, so the marks and centres of H 1s and S 3p may depend on it.", "The remaining notes are on the crystal's structure and ground state.", "Its volume ends 8% smaller than in the measured structure from which it began. The calculation leaves out thermal and zero-point expansion."]}, "run_times": {"this_property": ["Our DFT code, r²SCAN+rVV10 single point with density of states (64 atoms, 60 k-points, 280-point k-mesh for the density of states): 3.0 min on 16 vCPUs (AMD EPYC)."]}}